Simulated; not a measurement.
{"formula": "C10H8CuN2O6PV", "space_group": "P-1", "property": "magnetic ordering temperature, exchange couplings and magnons", "method": {"name": "r²SCAN+rVV10 fit to collinear orders' energies, with a classical Monte Carlo", "program": "The DFT code and UppASD 6.0.2", "known_error": "Our tests had too few crystals with such spins to give its error."}, "notes": ["These values belong to the calculated collinear order, which may well not be the real one, and another order would have others.", "The couplings are from the energies of collinear orders, with the relaxed crystal held. 18 runs were made, in cells of up to 116 atoms. The k-meshes have 8 to 16 points.", "This fit gave KCuF₃ five times its measured temperature, so with spins on Cu its temperatures may be far too high.", "The Curie–Weiss temperature is much rougher than an ordering temperature, and can have the wrong sign where couplings compete.", "A coupling's neighbours are the number of such pairs that an atom of its first site has, on average.", "With the same couplings, quantum spins S would have mean-field and Curie–Weiss temperatures (S + 1)/S times as large as these classical ones.", "The remaining notes are on the crystal's structure and ground state.", "r²SCAN binds monovalent Cu in oxides too weakly against divalent Cu and the metal, by about 0.1 eV for each Cu atom in our test against measurement. So it makes Cu₂O unstable against CuO and Cu, though the real one is stable.", "Without a U, the gap in r²SCAN+rVV10 of a compound with moments on an open d shell can be several times too narrow.", "r²SCAN+rVV10 can choose the wrong magnetic order, or give one to a crystal that really has none."], "values": {"neel_temperature_K": null, "mean_field_temperature_K": null, "curie_weiss_temperature_K": -11, "model_keeps_the_order": null, "magnon_bandwidth_meV": null, "mean_spins_with_what_they_induce_μB": {"Cu": 1.0}, "chief_couplings": [{"pair": "Cu–Cu", "distance_Å": 5.13, "neighbours": 1, "spins": "opposed", "J_meV": -2.9}, {"pair": "Cu–Cu", "distance_Å": 5.49, "neighbours": 2, "spins": "parallel", "J_meV": 0.0}, {"pair": "Cu–Cu", "distance_Å": 6.67, "neighbours": 1, "spins": "opposed", "J_meV": -0.03}, {"pair": "Cu–Cu", "distance_Å": 7.7, "neighbours": 1, "spins": "opposed", "J_meV": -0.01}, {"pair": "Cu–Cu", "distance_Å": 7.94, "neighbours": 1, "spins": "opposed", "J_meV": 0.0}, {"pair": "Cu–Cu", "distance_Å": 8.52, "neighbours": 1, "spins": "opposed", "J_meV": -0.01}]}, "structure": {"cell": {"a": 5.485, "b": 10.099, "c": 11.574, "alpha": 73.31, "beta": 80.01, "gamma": 87.45}, "sites": [["N", "2i", 0.0774, 0.2638, 0.157], ["N", "2i", 0.4039, 0.188, 0.2991], ["H", "2i", 0.0837, 0.4931, 0.6975], ["H", "2i", 0.0803, 0.7759, 0.978], ["H", "2i", 0.1533, 0.4278, 0.4338], ["H", "2i", 0.2565, 0.8575, 0.4783], ["H", "2i", 0.3094, 0.9439, 0.6563], ["H", "2i", 0.3828, 0.4376, 0.842], ["H", "2i", 0.386, 0.5869, 0.9848], ["H", "2i", 0.468, 0.3309, 0.5662], ["Cu", "2i", 0.3315, 0.1187, 0.1656], ["V", "2i", 0.1357, 0.8001, 0.247], ["C", "2i", 0.076, 0.3379, 0.2374], ["C", "2i", 0.0868, 0.7095, 0.9192], ["C", "2i", 0.0883, 0.5534, 0.7609], ["C", "2i", 0.2556, 0.523, 0.8422], ["C", "2i", 0.2567, 0.6035, 0.9212], ["C", "2i", 0.2551, 0.2913, 0.3211], ["C", "2i", 0.2733, 0.3452, 0.417], ["C", "2i", 0.3962, 0.8137, 0.534], ["C", "2i", 0.4249, 0.863, 0.6314], ["C", "2i", 0.4492, 0.2909, 0.4907], ["P", "2i", 0.3273, 0.109, 0.8907], ["O", "2i", 0.1263, 0.2069, 0.8299], ["O", "2i", 0.1225, 0.9361, 0.2967], ["O", "2i", 0.1222, 0.6635, 0.3623], ["O", "2i", 0.2459, 0.0696, 0.0279], ["O", "2i", 0.3661, 0.9878, 0.8372], ["O", "2i", 0.4355, 0.7962, 0.1466]], "relaxed_in": "r²SCAN+rVV10", "starting_structure": "a measured one from the Crystallography Open Database"}, "ground_state": {"method": "r²SCAN+rVV10", "program": "dft", "energy_above_hull_meV_per_atom": 204, "magnetic_order": "antiferromagnetic"}, "notes_on_the_results": {"notes": ["They are fitted to E = −Σ J e·e over pairs of unit vectors, so a positive J favours parallel spins. There are 7 couplings, out to 8.5 Å, which take in those of longer bonds. Of the couplings, 1 is too small to tell from none, and taken as none. The fit has no separate term for one bond within that reach, at 8.26 Å, so its coupling is either missing or taken in by others. The fit misses the energies by 0.00 meV per spin, where those energies span 3.0 meV per spin.", "All of one atom's couplings add up to: Cu +2.94 meV. In such a sum each counts as positive where it favours this order. In the model, parallel spins lie 2.9 meV per spin above this order, with the structure held.", "Cooled in UppASD, the model ends in another collinear order, under 0.01 meV per spin below this order. That gain is 0.1% of the cooled state's energy. In that state the Cu–Cu pairs at 7.94 Å that are opposed in this order have a mean cosine of +0.99. The gain is under twice what the fit misses its own energies by, so it doesn't show which state is really lower.", "In a classical Monte Carlo (UppASD) it is disordered even at a twenty-fifth of the 11 K of mean field, so no ordering temperature or magnons are given. Its couplings of over a twentieth of the strongest join the spins only into small groups."]}, "run_times": {"this_property": ["r²SCAN+rVV10 single point, 18 runs (spin-polarised): from 21 s (58 atoms, 16 k-points) to 48 s (116 atoms, 12 k-points) on 16 vCPUs (AMD EPYC), summing to 11 min.", "UppASD, classical Heisenberg Monte Carlo temperature scan with the model's ground state and spin waves (2 spins and 7 couplings per cell, supercells of some thousands of spins): 20 s on 16 vCPUs (AMD EPYC).", "Together these used 3.0 vCPU-hours."]}}